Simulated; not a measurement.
{"formula": "Ba2YBiO6", "space_group": "Fm-3m", "property": "Seebeck coefficient against doping and temperature", "of": {"carriers": "electrons"}, "method": {"name": "Boltzmann equation at a constant relaxation time, on HSE06's bands with spin–orbit coupling, as our own script fitted them to its levels and r²SCAN's", "program": "The DFT code and BoltzTraP2 26.3.1"}, "notes": ["BoltzTraP2 interpolated the bands from 123 k-points that symmetry leaves distinct, and misses further points near the edges by about 1 meV.", "Each mass is that of one parabolic band with as many electrons and the same conductivity or Seebeck coefficient.", "While one sign of carrier conducts, the coefficient depends on how the relaxation time changes with energy, and not on its length. The second set of values has scattering in proportion to the density of states, which in doped crystals missed measurements by more, nearly always falling short, and sometimes had the wrong sign.", "The highest power factor is sought among the dopings of 10¹⁷ to 10²¹ per cm³ that give the coefficient the carriers' own sign, and leave the Fermi level within 0.5 eV of the gap.", "Doping only moves the Fermi level in the static crystal's bands, which is crude at 10²¹ per cm³. Phonon drag and polarons are left out, and whether the crystal can be so doped or so heated isn't calculated.", "The remaining notes are on the crystal's structure and ground state.", "A real form can lie above another if it is made at high pressure or temperature. DFT can also misrank two forms, as r²SCAN puts rutile above anatase, and hcp Co above bcc.", "The gap in r²SCAN is typically 20 to 30% too narrow, by our tests."], "caution": "Some of these results are doubtful; see the notes after them.", "values": {"net_doping_per_cm3": [1e+18, 1e+19, 1e+20, 1e+21], "seebeck_coefficient_microvolt_per_K": {"300 K": [-511, -316, -140, -37], "600 K": [-606, -408, -218, -73], "900 K": [-661, -463, -269, -103]}, "seebeck_coefficient_with_scattering_by_density_of_states_microvolt_per_K": {"300 K": [-427, -241, -97, -13], "600 K": [-541, -345, -164, -29], "900 K": [-598, -400, -209, -49]}, "conductivity_over_relaxation_time_1e18_per_ohm_m_s": {"300 K": [0.058, 0.58, 5.6, 46], "600 K": [0.054, 0.54, 5.3, 44], "900 K": [0.05, 0.5, 4.9, 41]}, "fermi_level_above_the_conduction_band_bottom_eV": {"300 K": [-0.08, -0.02, 0.07, 0.28], "600 K": [-0.22, -0.1, 0.03, 0.27], "900 K": [-0.39, -0.21, -0.02, 0.25]}, "conductivity_mass_in_electron_masses": {"300 K": [0.48, 0.49, 0.5, 0.61], "600 K": [0.52, 0.52, 0.53, 0.64], "900 K": [0.56, 0.57, 0.58, 0.69]}, "seebeck_mass_in_electron_masses": {"300 K": [1.1, 1.2, 1.2, 1.2], "600 K": [1.2, 1.2, 1.2, 1.3], "900 K": [1.2, 1.2, 1.2, 1.2]}, "highest_power_factor_over_relaxation_time_1e10_W_per_m_K2_s": {"300 K": 11, "600 K": 29, "900 K": 48}, "doping_at_that_power_factor_per_cm3": {"300 K": 1e+20, "600 K": 3e+20, "900 K": 5e+20}, "seebeck_coefficient_at_that_power_factor_microvolt_per_K": {"300 K": -130, "600 K": -140, "900 K": -152}, "gap_of_these_bands_eV": 3.9}, "structure": {"cell": {"a": 8.604}, "sites": [["Ba", "8c", 0.25, 0.25, 0.25], ["Y", "4a", 0, 0, 0], ["Bi", "4b", 0.5, 0.5, 0.5], ["O", "24e", 0.2571, 0, 0]], "relaxed_in": "r²SCAN", "starting_structure": "a measured one from the Crystallography Open Database"}, "ground_state": {"method": "r²SCAN", "program": "dft", "energy_above_hull_meV_per_atom": 7, "magnetic_order": "none"}, "notes_on_the_results": {"notes": ["The bands are r²SCAN's, corrected by a fit to HSE06's own levels at 50 k-points. Near the edges the fit misses a point that is left out of it by about 6 meV, on average.", "The bands have a gap of 3.90 eV, against a gap of 2.85 eV in r²SCAN with spin–orbit coupling.", "Within 0.3 eV of their bottom, the conduction bands have minima at Γ (one valley) and at X (3 valleys, 0.02 eV higher). Near the valence band's top the fit misses one of HSE06's own levels by 41 meV. Valleys with a barrier of under 15 meV between them count as one.", "The remaining notes are on the crystal's structure and ground state.", "The crystal lies 7 meV per atom above another structure of this formula, one built by analogy with a form of Ba₂TbBiO₆, in space group C2/m."], "on_the_method": {"known_error": "In our only tests with gaps over 1 eV in r²SCAN, on three oxides and TiCoSb, whose gaps reach 2.2 eV, it fell short of all 14 measured coefficients, typically by a third."}}, "run_times": {"this_property": ["r²SCAN+SOC single point with band energies, 3 runs (10 atoms, 4×4×4 k-mesh): from 12 s (bands at 4 k-points) to 23 s (bands at 14 k-points) on 4 vCPUs (AMD EPYC), summing to 55 s.", "r²SCAN+SOC single point with band energies, 3 runs (10 atoms, 4×4×4 k-mesh): from 11 s (bands at 29 k-points) to 16 s (bands at 68 k-points) on 16 vCPUs (AMD EPYC), summing to 40 s.", "Gaussian-process model of a hybrid's correction to the bands, 3 runs: 1 to 2 s each on 4 vCPUs (Intel Xeon), summing to 4 s.", "HSE06+SOC single point with band energies, 2 runs (10 atoms, 3×3×3 k-mesh, light settings): 70 s (bands at 20 k-points) and 1.7 min (bands at 26 k-points) on 16 vCPUs (AMD EPYC).", "BoltzTraP2, band interpolation and Boltzmann transport (10 atoms, 10 bands, 123 irreducible k-points): 6 s on 4 vCPUs (Intel Xeon).", "BoltzTraP2, band interpolation and search for valleys (10 atoms, 10 bands, 123 irreducible k-points): 3 s on 4 vCPUs (Intel Xeon).", "Together these used 61 vCPU-minutes."]}}